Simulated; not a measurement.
{"formula": "Pd6Ga2Al", "space_group": "P4_2/mnm", "property": "orbital make-up of the electronic states", "method": {"name": "r²SCAN, with Löwdin's projections of the states", "program": "our DFT code", "known_error": "In our tests on 61 crystals, our DFT code and VASP agreed within 0.05 eV on a centre and 1 point on a share nine times in ten, but another choice of orbitals often changes a share by 10 to 60% of itself, and typically moves a centre by 0.1 eV, or by 0.3 for an early metal's d and 0.7 for a metal's p."}, "notes": ["Our DFT code projects the states on free atoms' orbitals, made orthogonal by Löwdin's method, and our own script averages over energy, so counts and shares are approximate.", "A shell's centre is the mean energy of the middle 80% of its filled states, over all its element's atoms, and its marks are the means around their 10% and 90% points. Its count includes its share of the bonds, so a formally empty shell has one too.", "Energies are from the Fermi level, and states are counted down to −12 eV, or −17 for Ga 4s, Ga 4p and Al 3p. A shell may have gaps between its marks, so its centre is a mean and needn't be a level. Weight in a distant band can pull a mark far out, and the centre too.", "Densities of states are of both spins, and are converged to about 5%, except beside narrow peaks and in dips. Those at the Fermi level are averaged over about 0.1 eV, so beside a steep edge they take in its tail.", "The rest of the states lies in shells that aren't named, such as most elements' outer s, or in no orbital, as between the atoms. Most metals' empty p shells aren't projected on, so their neighbours' counts and shares take in part of that weight."], "structure": {"cell": {"a": 7.962, "c": 4.103}, "sites": [["Pd", "4f", 0.3726, 0.3726, 0], ["Pd", "8i", 0.0249, 0.3197, 0], ["Ga", "4g", 0.2999, 0.7001, 0], ["Al", "2a", 0, 0, 0]], "relaxed_in": "r²SCAN", "starting_structure": "a calculated one from the Alexandria database"}, "values": {"filled_shells": {"Pd 4d": {"electrons_per_atom": 9.3, "centre_eV": -3.28, "lower_mark_eV": -5.2, "upper_mark_eV": -1.5}, "Ga 4s": {"electrons_per_atom": 1.1, "centre_eV": -7.4, "lower_mark_eV": -9.2, "upper_mark_eV": -2.3}, "Ga 4p": {"electrons_per_atom": 2.1, "centre_eV": -3.93, "lower_mark_eV": -6.7, "upper_mark_eV": -0.7}, "Al 3p": {"electrons_per_atom": 1.9, "centre_eV": -4.88, "lower_mark_eV": -8.4, "upper_mark_eV": -1.3}}, "states_at_the_fermi_level_per_eV_per_atom": 0.31, "mean_states_per_eV_per_atom_in_ranges_from_the_fermi_level": {"−1.5 to 0 eV": 0.49, "−0.3 to 0 eV": 0.3, "0 to 0.3 eV": 0.37, "0 to 1.5 eV": 0.3}, "shares_at_the_fermi_level_percent": {"Pd 4d": 48, "Ga 4p": 25, "Al 3p": 9, "Ga 4s": 4, "the rest": 15}, "states_at_the_fermi_level_per_eV_per_atom_of_its_element": {"Pd 4d": 0.22, "Ga 4s": 0.052, "Ga 4p": 0.34, "Al 3p": 0.25}}, "ground_state": {"method": "r²SCAN", "program": "our DFT code", "energy_above_hull_meV_per_atom": 44, "magnetic_order": "none"}, "notes_on_the_results": {"notes": ["Within 1.5 eV of the Fermi level the density of states, per eV and atom and averaged over about 0.1 eV, is highest (1.14) at the lower end of that range. Within 1.5 eV of the Fermi level it is lowest (0.20) at +1.30 eV."]}, "run_times": {"this_property": ["Our DFT code, r²SCAN single point with density of states (18 atoms, 225 k-points, 1,296-point k-mesh for the density of states): 25 s on 16 vCPUs (AMD EPYC)."]}}